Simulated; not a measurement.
{"formula": "Ba3La4O9", "space_group": "R3", "property": "lattice thermal conductivity", "of": {"temperature_K": 300}, "method": {"name": "the phonons' Boltzmann equation with three-phonon, four-phonon and isotope scattering, and wave-like tunnelling between branches, on forces from r²SCAN", "program": "The DFT code, phono3py 4.13 and FourPhonon 1.3, with our own scripts for the force constants", "known_error": "In our tests near 300 K, some in PBEsol, crystals that were too anharmonic for this method or had imaginary modes came out at 0.3 to 4 times the measured value."}, "notes": ["The crystal is taken as perfectly ordered, and any mixing of its elements on one kind of site, as in a solid solution, would usually lower the conductivity, and greatly if their masses differ widely.", "An element's sites are numbered in the order in which the structure lists them.", "Wavevectors q are in the reciprocal axes of the conventional cell.", "The remaining notes are on the crystal's structure and ground state.", "The gap in r²SCAN is typically 20 to 30% too narrow, by our tests."], "caution": "Some of these results are doubtful; see the notes after them.", "values": {"conductivity_W_per_m_K": null}, "structure": {"cell": {"a": 6.364, "c": 27.08}, "sites": [["Ba", "3a", 0, 0, 0], ["Ba", "3a", 0, 0, 0.1722], ["Ba", "3a", 0, 0, 0.5729], ["La", "3a", 0, 0, 0.305], ["La", "3a", 0, 0, 0.4324], ["La", "3a", 0, 0, 0.7401], ["La", "3a", 0, 0, 0.8691], ["O", "9b", 0.0183, 0.6154, 0.0333], ["O", "9b", 0.0732, 0.3376, 0.92], ["O", "9b", 0.0776, 0.7357, 0.4791]], "relaxed_in": "r²SCAN", "starting_structure": "a calculated one from the Alexandria database"}, "ground_state": {"method": "r²SCAN", "program": "dft", "energy_above_hull_meV_per_atom": 55, "magnetic_order": "none"}, "notes_on_the_results": {"notes": ["The conductivity isn't settled, since at 300 K the calculated widths of its phonons are on average 11.7% of their frequencies, and we trust this perturbation theory only up to 8%. The fitted force constants give no imaginary phonon.", "The solution itself came to 0.89 W/(m K), as a mean over directions. That and the figures below may be far off, and count as no values. In our tests, crystals that were too anharmonic mostly came out at 0.4 to 0.9 times their measured conductivities, but CuI at 4 times. The force constants were fitted to the forces in 92 randomly displaced supercells, with Born charges found by perturbation theory with r²SCAN.", "By direction, the solution came to 0.91 W/(m K) in the plane of a and b, and 0.85 along c.", "The heat capacity is 1.87 MJ/(m³ K). In displacements as large as classical thermal motion's, the cubic forces are 17% of the harmonic ones. The strongest bonds set that figure, which says little of a loosely held atom. Over all the modes, most of which carry little heat, the phonons' widths are on average 11.7% of their frequencies. Four-phonon collisions make 20% of the scattering of those that carry the heat.", "Half of the heat is carried by phonons below 41 cm⁻¹, and nine tenths below 339, in a spectrum that reaches 593. Half is carried by free paths of over 3.4 nm, in modes that hold 0.76% of the heat capacity. Half is carried by phonons that are faster than 2.0 km/s, and half by those that live longer than 1.4 ps. These medians follow whichever modes still carry the heat, so more scattering can raise them.", "By frequency, in steps of 50 cm⁻¹ from zero, the shares of the heat are 58, 14, 6, 6, 3, 2, 3, 2 and 3%, with 5% above 450. By branch, counted from the lowest at each wavevector, the first 6 carry 13, 28, 17, 3, 3 and 1%, and the other 42 together 35%.", "These are the 8 modes with the largest shares of the heat on this mesh of 441 wavevectors, each with its number of equivalent wavevectors, its frequency, speed and lifetime, and their joint share: branch 2 at q = (1/7, 0, 0), ×6, 20 cm⁻¹, 2.3 km/s, 22 ps, 13.2%; branch 3 at q = (0, 0, 1/3), ×2, 21 cm⁻¹, 5.0 km/s, 28 ps, 10.5%; branch 1 at q = (1/7, 0, 1/3), ×6, 21 cm⁻¹, 2.0 km/s, 7.9 ps, 3.1%; branch 2 at q = (0, 1/7, 1/3), ×6, 23 cm⁻¹, 2.2 km/s, 5.0 ps, 2.3%; branch 1 at q = (1/7, 0, 0), ×6, 17 cm⁻¹, 1.9 km/s, 5.5 ps, 2.2%; branch 1 at q = (0, 1/7, 1/3), ×6, 22 cm⁻¹, 2.2 km/s, 4.8 ps, 2.1%; branch 2 at q = (1/7, 1/7, 0), ×6, 34 cm⁻¹, 2.0 km/s, 7.0 ps, 1.9%; branch 1 at q = (1/7, 0, 2/3), ×6, 24 cm⁻¹, 2.0 km/s, 5.5 ps, 1.5%. The modes nearest Γ also stand for the longer waves that the mesh misses, so their shares, and those of the lowest frequencies, depend on the mesh. The four-phonon rates are sampled at random, so the lifetime and share of a mode that is scattered mostly that way can be far off.", "It would be 11% higher without four-phonon scattering, the same with one isotope of each element, and the same by relaxation times, which treat every collision as resisting the flow. Tunnelling between modes gives 61% of it, or 0.55 W/(m K), which is left out of the shares of the heat above. Our own correction for the longest sound waves, which phono3py's mesh samples poorly, gives 4% of the conductivity. In grains of 100 nm, whose walls scatter every phonon, it is 0.84 W/(m K), or 94% as much. Of the heat in those grains, tunnelling aside, half is carried below 47 cm⁻¹ and nine tenths below 362, and the lowest three branches carry 51%. With the bulk crystal's tunnelling, the conductivity within such a grain is 0.87 W/(m K) along a, 0.87 along b and 0.78 along c. Tunnelling isn't calculated again for the mean values without four-phonon scattering, with one isotope of each element and in grains, but is held at 0.55 W/(m K).", "By the fitted force constants, the lowest optical mode at Γ is 44 cm⁻¹, moving the atoms mostly along c, with 83% of its kinetic energy on Ba (81% on Ba3); and the lowest mode of the waves that double the cell, at q = (0, 0, 3/2), is 30 cm⁻¹, moving the atoms mostly perpendicular to c, with 42% of its kinetic energy on Ba (24% on Ba2 and 16% on Ba3), 40% on La (23% on La4) and 18% on O (11% on O3). Under 40 cm⁻¹ the fit can be off by tens of cm⁻¹, and can hide a weak instability.", "At 300 K its phonons are strongly damped. Heat then also shifts their frequencies, which is left out, and can change the value by a third or more.", "A separate calculation of its harmonic spectrum, by frozen waves, found no imaginary mode at its own wavevectors."]}, "run_times": {"this_property": ["Drawing of randomly displaced supercells: 2 s on 4 vCPUs (AMD EPYC).", "r²SCAN single point, 86 runs: from 8 s (80 atoms, 2 k-points) to 35 s (80 atoms, 6 k-points) on 16 vCPUs (AMD EPYC), summing to 21 min.", "r²SCAN single point, 10 runs: from 18 s to 21 s (both of those: 48 atoms, 4 k-points) on 4 vCPUs (AMD EPYC), summing to 3.2 min.", "r²SCAN DFPT permittivity and Born charges with their ground state (16 atoms, 32 k-points, further k-points of its own for the field's response): 43 s on 4 vCPUs (Intel Xeon 6975P-C).", "phono3py and FourPhonon, phonon Boltzmann transport with three-phonon scattering and randomly sampled four-phonon processes, after a fit of force constants to given forces (16 atoms, 441 three-phonon q-points): 5.6 min on 16 vCPUs (AMD EPYC).", "Together these used 7.4 vCPU-hours."]}}